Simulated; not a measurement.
{"material": "monolayer MoS₂ on Co(10-10)", "family": "contacts to monolayer semiconductors", "design": {"channel": "MoS2", "contact": "Co", "face": "(10-10)"}, "system": "monolayer MoS₂ on Co(10-10)", "channel": "MoS₂", "contact": "Co", "contact_structure": "hcp", "contact_face": "(10-10)", "method": "One unstrained sheet on a slab of the contact, relaxed in r²SCAN+rVV10 by our DFT code, with 0.1 eV of Gaussian smearing, from a structure that the learned potential PET-MAD had chosen and relaxed. The free sheet's HSE06 band edges, with spin–orbit shifts from r²SCAN in VASP, are placed by the electrostatic potential at the sheet's innermost atoms. The values are the cells' weighted mean.", "check_against_measurements": {"summary": "Against published spectra of 18 monolayers on clean conductors (such as those of Bruix et al.), hole barriers were 0.20 eV off (root mean square, and 0.64 at worst), and the change from one channel to another 0.13 eV off, while three monolayer transistors' electron barriers (Xing et al. and Liu et al.) were 0.16 to 0.63 eV under the calculated ones. The change from one contact to another is much less sure: in those spectra it was 0.23 eV off, no better than predicting no change (0.20), and in devices, mostly of thicker flakes that were calculated as one sheet, it was 0.34 eV off against 0.42, a gain that rests on one laboratory's series, with only 5 of 14 large calculated changes measured at half their size or more. One more measured contact gave no result, as its relaxation didn't settle. A later comparison, with one spectrum each of MoSSe, WSSe, PtTe₂, phosphorene, arsenene and PbI₂ (such as that of Sakano et al.), was worse: their hole barriers were 0.38 eV off (0.73 for phosphorene), and a change of channel 0.41 eV, against 0.73 for predicting none. Beyond those, only the dichalcogenides of Mo and W, PtSe₂, InSe and GaSe were compared. The other properties, the metallic compounds and most of the other contacts weren't.", "properties": {"electron barrier": {"bar": "missed, with an error of 0.23 eV in a change of contact in spectra, against 0.20 for predicting no change, though it met the bar in devices and, over all the spectra, for a change of channel", "least_change_taken_as_resolved": "0.45 eV"}, "hole barrier": {"bar": "missed, with an error of 0.23 eV in a change of contact in spectra, against 0.20 for predicting no change, though it met the bar in devices and, over all the spectra, for a change of channel", "least_change_taken_as_resolved": "0.45 eV"}}, "failed": {"a barrier's change between two contacts, against spectra": "an error in a change of 0.23 eV, against a bar of 0.40 and 0.20 for predicting no change, though it beat that against devices"}}, "limits": "This is an ideal, clean and static contact to an undoped sheet, unlike a metal that is evaporated straight onto one. The free sheet's edges are moved rigidly, which leaves out the contact's screening of the gap and the mixing of their states. Barriers read from transistors can be far lower. Only Fe, Co and Ni have spin, and no charge density wave is looked for. The sheet can shift one thin slab's work function by up to about 0.3 eV.", "caution": "Some of these results are doubtful; see the notes after them.", "definitions": "The electron barrier is the sheet's conduction edge less the Fermi level, and the hole barrier the Fermi level less its valence edge. The spacing is between the two facing planes of atoms. The work of separation parts the two without letting either relax.", "free_sheet": {"lattice_A": [3.172, 3.172], "ionisation_energy_eV": 6.305, "electron_affinity_eV": 4.228}, "values": {"electron_barrier_eV": 0.706, "hole_barrier_eV": 1.372, "work_function_of_slab_underside_eV": 4.817, "vacuum_level_change_on_adding_sheet_eV": 0.057, "rigid_work_of_separation_J_per_m2": 1.384, "spacing_between_outer_planes_A": 1.944}, "cells": [{"contact_thickness": "8 planes", "contact_strains": [0.0332, -0.0225], "area_A2": 69.72, "weight": 0.5, "values": {"electron_barrier_eV": 0.678, "hole_barrier_eV": 1.399, "work_function_of_slab_underside_eV": 4.851, "vacuum_level_change_on_adding_sheet_eV": 0.006, "rigid_work_of_separation_J_per_m2": 1.338, "spacing_between_outer_planes_A": 2.017}, "largest_force_eV_per_A": 0.018, "structure_from_learned_potential": {"cell_A": [[-1.586, 8.242, 0.0], [-7.931, -2.747, 0.0], [0.0, 0.0, 25.567]], "symbols": ["Mo", "S", "S", "Mo", "S", "S", "Mo", "S", "S", "Mo", "S", "S", "Mo", "S", "S", "Mo", "S", "S", "Mo", "S", "S", "Mo", "S", "S", "Co", "Co", "Co", "Co", "Co", "Co", "Co", "Co", "Co", "Co", "Co", "Co", "Co", "Co", "Co", "Co", "Co", "Co", "Co", "Co", "Co", "Co", "Co", "Co", "Co", "Co", "Co", "Co", "Co", "Co", "Co", "Co", "Co", "Co", "Co", "Co", "Co", "Co", "Co", "Co", "Co", "Co", "Co", "Co", "Co", "Co", "Co", "Co", "Co", "Co", "Co", "Co", "Co", "Co", "Co", "Co"], "positions_A": [[-9.601, 4.512, 17.016], [-9.599, 6.37, 18.519], [-9.542, 6.327, 15.429], [-11.173, 7.262, 16.915], [-11.215, 9.05, 18.493], [-11.042, 9.142, 15.218], [-6.357, 4.517, 16.981], [-6.343, 6.369, 18.468], [-6.459, 6.282, 15.223], [-7.977, 7.245, 16.981], [-7.933, 9.094, 18.541], [-7.989, 9.112, 15.514], [-9.592, 9.983, 17.043], [-9.564, 11.859, 18.567], [-9.571, 11.824, 15.568], [-3.219, 4.454, 16.864], [-3.288, 6.289, 18.434], [-3.168, 6.3, 15.238], [-4.803, 7.255, 16.836], [-4.774, 9.034, 18.429], [-4.866, 9.073, 15.033], [-6.334, 10.013, 16.937], [-6.35, 11.826, 18.484], [-6.465, 11.787, 15.269], [0.088, 0.018, 13.52], [-1.562, 1.84, 14.069], [-4.735, -0.354, 13.622], [-3.225, 3.981, 13.819], [-6.409, 1.517, 13.534], [-4.747, 5.95, 13.649], [-7.937, 3.523, 13.516], [-2.399, 6.131, 13.106], [-2.372, -0.153, 13.006], [-7.099, 5.706, 13.09], [-3.942, 1.776, 13.05], [-7.145, -0.591, 12.968], [-5.535, 3.701, 13.111], [-8.768, 1.328, 13.093], [-8.724, 4.513, 11.608], [-0.793, 0.981, 11.608], [-3.965, -1.374, 11.608], [-2.379, 2.944, 11.608], [-5.552, 0.589, 11.608], [-3.965, 4.906, 11.608], [-7.138, 2.551, 11.608], [-1.586, 5.102, 10.994], [-3.172, 7.064, 10.994], [-6.345, 4.71, 10.994], [-3.172, 0.785, 10.994], [-6.345, -1.57, 10.994], [-4.758, 2.747, 10.994], [-7.931, 0.392, 10.994], [-7.931, 3.532, 9.565], [0.0, 0.0, 9.565], [-4.758, 5.887, 9.565], [-1.586, 1.962, 9.565], [-4.758, -0.392, 9.565], [-3.172, 3.925, 9.565], [-6.345, 1.57, 9.565], [-0.793, 4.121, 8.948], [-2.379, 6.083, 8.948], [-5.552, 3.728, 8.948], [-2.379, -0.196, 8.948], [-7.138, 5.691, 8.948], [-3.965, 1.766, 8.948], [-7.138, -0.589, 8.948], [-7.138, 2.551, 7.5], [-8.724, 4.513, 7.5], [-3.965, 4.906, 7.5], [-0.793, 0.981, 7.5], [-3.965, -1.374, 7.5], [-2.379, 2.944, 7.5], [-5.552, 0.589, 7.5], [-7.931, 0.392, 7.0], [-1.586, 5.102, 7.0], [-4.758, 2.747, 7.0], [-3.172, 7.064, 7.0], [-6.345, 4.71, 7.0], [-3.172, 0.785, 7.0], [-6.345, -1.57, 7.0]]}, "structure_after_dft": {"cell_A": [[-1.586, 8.242, 0.0], [-7.931, -2.747, 0.0], [0.0, 0.0, 25.567]], "symbols": ["Mo", "S", "S", "Mo", "S", "S", "Mo", "S", "S", "Mo", "S", "S", "Mo", "S", "S", "Mo", "S", "S", "Mo", "S", "S", "Mo", "S", "S", "Co", "Co", "Co", "Co", "Co", "Co", "Co", "Co", "Co", "Co", "Co", "Co", "Co", "Co", "Co", "Co", "Co", "Co", "Co", "Co", "Co", "Co", "Co", "Co", "Co", "Co", "Co", "Co", "Co", "Co", "Co", "Co", "Co", "Co", "Co", "Co", "Co", "Co", "Co", "Co", "Co", "Co", "Co", "Co", "Co", "Co", "Co", "Co", "Co", "Co", "Co", "Co", "Co", "Co", "Co", "Co"], "positions_A": [[-10.364, 4.245, 17.28], [-10.357, 6.095, 18.795], [-10.299, 6.064, 15.639], [-11.945, 6.986, 17.233], [-11.942, 8.805, 18.811], [-11.946, 8.863, 15.661], [-7.172, 4.267, 17.294], [-7.202, 6.089, 18.856], [-7.171, 6.091, 15.68], [-8.748, 7.01, 17.268], [-8.759, 8.834, 18.836], [-8.752, 8.871, 15.708], [-10.347, 9.745, 17.287], [-10.359, 11.58, 18.836], [-10.334, 11.575, 15.732], [-4.036, 4.248, 17.306], [-4.011, 6.084, 18.853], [-4.057, 6.072, 15.731], [-5.615, 7.001, 17.318], [-5.581, 8.857, 18.833], [-5.638, 8.8, 15.702], [-7.179, 9.773, 17.29], [-7.195, 11.586, 18.862], [-7.191, 11.612, 15.674], [-0.039, 0.027, 13.622], [-1.591, 1.956, 13.759], [-4.705, -0.362, 13.684], [-3.118, 3.898, 13.64], [-6.415, 1.534, 13.712], [-4.663, 5.904, 13.638], [-8.001, 3.53, 13.665], [-2.365, 6.072, 12.97], [-2.36, -0.193, 12.968], [-7.134, 5.725, 13.096], [-3.974, 1.773, 12.977], [-7.15, -0.578, 12.969], [-5.567, 3.712, 13.11], [-8.738, 1.361, 12.958], [-8.724, 4.513, 11.585], [-0.793, 0.981, 11.585], [-3.965, -1.374, 11.585], [-2.379, 2.944, 11.585], [-5.552, 0.589, 11.585], [-3.965, 4.906, 11.585], [-7.138, 2.551, 11.585], [-1.586, 5.102, 10.91], [-3.172, 7.064, 10.91], [-6.345, 4.71, 10.91], [-3.172, 0.785, 10.91], [-6.345, -1.57, 10.91], [-4.758, 2.747, 10.91], [-7.931, 0.392, 10.91], [-7.931, 3.532, 9.444], [0.0, 0.0, 9.444], [-4.758, 5.887, 9.444], [-1.586, 1.962, 9.444], [-4.758, -0.392, 9.444], [-3.172, 3.925, 9.444], [-6.345, 1.57, 9.444], [-0.793, 4.121, 8.776], [-2.379, 6.083, 8.776], [-5.552, 3.728, 8.776], [-2.379, -0.196, 8.776], [-7.138, 5.691, 8.776], [-3.965, 1.766, 8.776], [-7.138, -0.589, 8.776], [-7.138, 2.551, 7.325], [-8.724, 4.513, 7.325], [-3.965, 4.906, 7.325], [-0.793, 0.981, 7.325], [-3.965, -1.374, 7.325], [-2.379, 2.944, 7.325], [-5.552, 0.589, 7.325], [-7.931, 0.392, 6.745], [-1.586, 5.102, 6.745], [-4.758, 2.747, 6.745], [-3.172, 7.064, 6.745], [-6.345, 4.71, 6.745], [-3.172, 0.785, 6.745], [-6.345, -1.57, 6.745]]}}, {"contact_thickness": "10 planes", "contact_strains": [0.0332, -0.0225], "area_A2": 69.72, "weight": 0.5, "values": {"electron_barrier_eV": 0.733, "hole_barrier_eV": 1.344, "work_function_of_slab_underside_eV": 4.784, "vacuum_level_change_on_adding_sheet_eV": 0.107, "rigid_work_of_separation_J_per_m2": 1.43, "spacing_between_outer_planes_A": 1.871}, "largest_force_eV_per_A": 0.039, "structure_from_learned_potential": {"cell_A": [[-1.586, 8.242, 0.0], [-7.931, -2.747, 0.0], [0.0, 0.0, 27.637]], "symbols": ["Mo", "S", "S", "Mo", "S", "S", "Mo", "S", "S", "Mo", "S", "S", "Mo", "S", "S", "Mo", "S", "S", "Mo", "S", "S", "Mo", "S", "S", "Co", "Co", "Co", "Co", "Co", "Co", "Co", "Co", "Co", "Co", "Co", "Co", "Co", "Co", "Co", "Co", "Co", "Co", "Co", "Co", "Co", "Co", "Co", "Co", "Co", "Co", "Co", "Co", "Co", "Co", "Co", "Co", "Co", "Co", "Co", "Co", "Co", "Co", "Co", "Co", "Co", "Co", "Co", "Co", "Co", "Co", "Co", "Co", "Co", "Co", "Co", "Co", "Co", "Co", "Co", "Co", "Co", "Co", "Co", "Co", "Co", "Co", "Co", "Co", "Co", "Co", "Co", "Co", "Co", "Co"], "positions_A": [[-12.737, 3.671, 18.932], [-12.806, 5.505, 20.503], [-12.684, 5.517, 17.306], [-14.32, 6.471, 18.904], [-14.291, 8.25, 20.498], [-14.386, 8.291, 17.105], [-9.593, 3.704, 19.113], [-9.564, 5.581, 20.637], [-9.572, 5.546, 17.64], [-11.188, 6.476, 19.086], [-11.186, 8.334, 20.589], [-11.13, 8.291, 17.5], [-12.759, 9.226, 18.986], [-12.802, 11.014, 20.563], [-12.628, 11.105, 17.286], [-6.334, 3.735, 19.006], [-6.35, 5.548, 20.553], [-6.466, 5.509, 17.337], [-7.943, 6.481, 19.05], [-7.929, 8.332, 20.537], [-8.047, 8.245, 17.292], [-9.564, 9.208, 19.051], [-9.519, 11.058, 20.61], [-9.577, 11.076, 17.585], [-0.006, -0.01, 15.588], [-1.499, 1.981, 15.591], [-4.746, -0.33, 15.72], [-3.151, 3.802, 16.139], [-6.319, 1.608, 15.694], [-4.81, 5.941, 15.886], [-7.996, 3.478, 15.605], [-2.423, 6.037, 15.155], [-2.398, -0.151, 15.168], [-7.121, 5.662, 15.174], [-3.957, 1.808, 15.065], [-7.099, -0.573, 15.153], [-5.529, 3.736, 15.11], [-8.732, 1.371, 15.03], [-8.724, 4.513, 13.687], [-0.793, 0.981, 13.687], [-3.965, -1.374, 13.687], [-2.379, 2.944, 13.687], [-5.552, 0.589, 13.687], [-3.965, 4.906, 13.687], [-7.138, 2.551, 13.687], [-1.586, 5.102, 13.06], [-3.172, 7.064, 13.06], [-6.345, 4.71, 13.06], [-3.172, 0.785, 13.06], [-6.345, -1.57, 13.06], [-4.758, 2.747, 13.06], [-7.931, 0.392, 13.06], [-7.931, 3.532, 11.632], [0.0, 0.0, 11.632], [-4.758, 5.887, 11.632], [-1.586, 1.962, 11.632], [-4.758, -0.392, 11.632], [-3.172, 3.925, 11.632], [-6.345, 1.57, 11.632], [-0.793, 4.121, 10.994], [-2.379, 6.083, 10.994], [-5.552, 3.728, 10.994], [-2.379, -0.196, 10.994], [-7.138, 5.691, 10.994], [-3.965, 1.766, 10.994], [-7.138, -0.589, 10.994], [-7.138, 2.551, 9.575], [-8.724, 4.513, 9.575], [-3.965, 4.906, 9.575], [-0.793, 0.981, 9.575], [-3.965, -1.374, 9.575], [-2.379, 2.944, 9.575], [-5.552, 0.589, 9.575], [-7.931, 0.392, 8.943], [-1.586, 5.102, 8.943], [-4.758, 2.747, 8.943], [-3.172, 7.064, 8.943], [-6.345, 4.71, 8.943], [-3.172, 0.785, 8.943], [-6.345, -1.57, 8.943], [-6.345, 1.57, 7.507], [-7.931, 3.532, 7.507], [-3.172, 3.925, 7.507], [0.0, 0.0, 7.507], [-4.758, 5.887, 7.507], [-1.586, 1.962, 7.507], [-4.758, -0.392, 7.507], [-7.138, -0.589, 7.0], [-0.793, 4.121, 7.0], [-3.965, 1.766, 7.0], [-2.379, 6.083, 7.0], [-5.552, 3.728, 7.0], [-2.379, -0.196, 7.0], [-7.138, 5.691, 7.0]]}, "structure_after_dft": {"cell_A": [[-1.586, 8.242, 0.0], [-7.931, -2.747, 0.0], [0.0, 0.0, 27.637]], "symbols": ["Mo", "S", "S", "Mo", "S", "S", "Mo", "S", "S", "Mo", "S", "S", "Mo", "S", "S", "Mo", "S", "S", "Mo", "S", "S", "Mo", "S", "S", "Co", "Co", "Co", "Co", "Co", "Co", "Co", "Co", "Co", "Co", "Co", "Co", "Co", "Co", "Co", "Co", "Co", "Co", "Co", "Co", "Co", "Co", "Co", "Co", "Co", "Co", "Co", "Co", "Co", "Co", "Co", "Co", "Co", "Co", "Co", "Co", "Co", "Co", "Co", "Co", "Co", "Co", "Co", "Co", "Co", "Co", "Co", "Co", "Co", "Co", "Co", "Co", "Co", "Co", "Co", "Co", "Co", "Co", "Co", "Co", "Co", "Co", "Co", "Co", "Co", "Co", "Co", "Co", "Co", "Co"], "positions_A": [[-12.945, 3.985, 19.276], [-12.93, 5.81, 20.838], [-12.97, 5.807, 17.695], [-14.501, 6.759, 19.292], [-14.485, 8.583, 20.83], [-14.559, 8.562, 17.58], [-9.759, 3.99, 19.336], [-9.753, 5.845, 20.861], [-9.727, 5.791, 17.762], [-11.35, 6.726, 19.286], [-11.357, 8.568, 20.826], [-11.258, 8.559, 17.686], [-12.93, 9.472, 19.258], [-12.954, 11.287, 20.824], [-12.911, 11.316, 17.647], [-6.559, 4.005, 19.305], [-6.577, 5.835, 20.85], [-6.617, 5.815, 17.662], [-8.155, 6.755, 19.303], [-8.147, 8.588, 20.863], [-8.175, 8.615, 17.725], [-9.743, 9.504, 19.325], [-9.737, 11.338, 20.882], [-9.75, 11.35, 17.782], [-0.01, -0.003, 15.686], [-1.59, 1.959, 15.776], [-4.691, -0.349, 15.751], [-3.232, 3.917, 16.293], [-6.362, 1.554, 15.765], [-4.74, 5.894, 15.783], [-7.979, 3.487, 15.698], [-2.428, 6.024, 15.135], [-2.376, -0.196, 15.09], [-7.092, 5.674, 15.225], [-3.929, 1.82, 15.098], [-7.129, -0.582, 15.107], [-5.523, 3.698, 15.161], [-8.791, 1.352, 15.111], [-8.724, 4.513, 13.702], [-0.793, 0.981, 13.702], [-3.965, -1.374, 13.702], [-2.379, 2.944, 13.702], [-5.552, 0.589, 13.702], [-3.965, 4.906, 13.702], [-7.138, 2.551, 13.702], [-1.586, 5.102, 13.028], [-3.172, 7.064, 13.028], [-6.345, 4.71, 13.028], [-3.172, 0.785, 13.028], [-6.345, -1.57, 13.028], [-4.758, 2.747, 13.028], [-7.931, 0.392, 13.028], [-7.931, 3.532, 11.571], [0.0, 0.0, 11.571], [-4.758, 5.887, 11.571], [-1.586, 1.962, 11.571], [-4.758, -0.392, 11.571], [-3.172, 3.925, 11.571], [-6.345, 1.57, 11.571], [-0.793, 4.121, 10.907], [-2.379, 6.083, 10.907], [-5.552, 3.728, 10.907], [-2.379, -0.196, 10.907], [-7.138, 5.691, 10.907], [-3.965, 1.766, 10.907], [-7.138, -0.589, 10.907], [-7.138, 2.551, 9.448], [-8.724, 4.513, 9.448], [-3.965, 4.906, 9.448], [-0.793, 0.981, 9.448], [-3.965, -1.374, 9.448], [-2.379, 2.944, 9.448], [-5.552, 0.589, 9.448], [-7.931, 0.392, 8.78], [-1.586, 5.102, 8.78], [-4.758, 2.747, 8.78], [-3.172, 7.064, 8.78], [-6.345, 4.71, 8.78], [-3.172, 0.785, 8.78], [-6.345, -1.57, 8.78], [-6.345, 1.57, 7.33], [-7.931, 3.532, 7.33], [-3.172, 3.925, 7.33], [0.0, 0.0, 7.33], [-4.758, 5.887, 7.33], [-1.586, 1.962, 7.33], [-4.758, -0.392, 7.33], [-7.138, -0.589, 6.75], [-0.793, 4.121, 6.75], [-3.965, 1.766, 6.75], [-2.379, 6.083, 6.75], [-5.552, 3.728, 6.75], [-2.379, -0.196, 6.75], [-7.138, 5.691, 6.75]]}}], "notes_on_the_results": {"notes": ["in the second cell, the contact's top atoms have rearranged, by up to 0.47 Å over the learned potential's relaxation and DFT's, while the slab's underside was held flat, so the barriers and the step in the vacuum level include any change that this makes in the contact", "the sheet is chemically bound, by over 1 J/m², so mixed states may lie in its gap, and the barriers only say where the free sheet's edges would lie"]}, "run_times": ["starting structure from the learned potential PET-MAD, 2 runs (80 to 94 atoms): 43 to 56 s each on 16 vCPUs (AMD EPYC).", "r²SCAN+rVV10 relaxation in our DFT code, 3 runs (80 to 94 atoms): 1,690 to 2,345 s each on 60 vCPUs (AMD EPYC).", "r²SCAN+rVV10 single point in our DFT code, 2 runs (80 to 94 atoms): 1,425 to 1,852 s each on 60 vCPUs (AMD EPYC).", "r²SCAN+rVV10 single points on the whole and its two parts in our DFT code, 2 runs (80 to 94 atoms): 483 to 1,677 s each on 60 vCPUs (AMD EPYC)."]}